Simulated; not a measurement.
{"title": "The resistivity that dilute W adds to IrAl", "method": "Plane-wave PAW DFT in our DFT code, at 570 eV with a Fermi–Dirac smearing of 0.1 eV. In a small cell of 64 sites, r²SCAN relaxed each defect from one or more shaken starts with no symmetry, and the lowest end was searched for lower electronic and magnetic states in each functional but LAK, which is run without spin, and only where r²SCAN finds no moment. A moment that gains under 0.01 eV is dropped. That form, and up to two within 0.2 eV of it, were then relaxed with their symmetry held in a large cell of 216 sites at the crystal's own lattice, which chose between them. The resistivity is that of a lone defect in the infinite metal, to all orders in the large cell's self-consistent potential (on 4×4×4 k-points), and is averaged over its equivalent sites and orientations. One at.% is one defect for each 100 of the crystal's atoms. PBEsol, RPBE and LAK take the same structure, scaled to their own volume of the crystal. It's the cold, dilute limit, with no phonons, clusters or Kondo effect, and with no spin–orbit coupling unless that is named.", "our tests": "In our r²SCAN tests on about ten symmetric defects in six good metals, a denser mesh or a smearing of 0.04 eV changed the resistivity by at most 2%, and a cell of half the size by at most 4% (or 5% for one very weak scatterer). On 28 impurities' places, about twice as many fresh starts of the same kinds found nothing lower by more than about 0.01 eV, but other kinds of start often did. The functionals' spread is no bound on the error. Where H, B, C, N, O, F, P, S, Cl or Ar stands for a host atom, it was also searched from farther off that site. That found a lower form or pair at about one site in five, as their records say. Other guests had that search only in a few roomy hosts. About 600 of the searched sites also had a wider search in VASP, which led to a still lower form or pair at about 4% of them, so some of the rest probably have one too.", "lab check": "This method passed its lab check on elemental metals. The main method differed from the measured residual resistivities of 67 solutes and vacancies, in 12 elemental metals, by 30% on average, where our limit for passing is 35%. The 6 vacancies were off by a factor of 1.6 on average (5 too high), and the 12 solutes in cobalt by a factor of 1.6 on average (11 too low). The worst was a magnetic solute, too low by a factor of 4.9 in r²SCAN, but within a quarter in three other functionals. The main method differed from 6 less certain values, among them Ru's only two, by a factor of 2.3 on average. We found no measurement for Rh, Ir or a compound.", "host": {"formula": "IrAl", "structure": "CsCl type", "space group": "Pm-3m (221)", "a, b and c in r²SCAN, Å": [2.994, 2.994, 2.994]}, "defects": [{"defect": "W on the Ir site", "the added resistivity in the dilute limit, in µΩ·cm per at.%, as a mean over directions": {"r²SCAN": 12.7, "PBEsol": 11.8, "RPBE": 11.7, "LAK": 14.1}, "the methods' range, as % of their mean": 19, "that resistivity from the small cell, in r²SCAN": {"relaxed": 16.8, "with the host's atoms left on their sites": 19.9, "relaxed, with spin–orbit coupling": 19.7}, "the relaxed defect, in r²SCAN": {"nearest atoms' distances from it, Å (and those of their sites in the perfect crystal)": ["8 Al at 2.57 (2.59)", "6 Ir at 3.05 (2.99)"], "largest move of a host atom, Å": 0.06, "swelling of the crystal at a fixed number of sites, Å³, from the stress": 2.0, "Bader charge, e": -2.26, "host atoms' median Bader charges, e": {"Ir": -2.32, "Al": 2.33}}, "search": {"starts": 1}, "doubts": ["Some of these results are doubtful; see the notes after them."], "notes_on_the_results": {"doubts": ["The small cell's value is 32% higher, so the large one's may not have converged.", "Its r²SCAN energy of formation is about 0.3 eV lower than in the small cell, and so may not have converged.", "Spin–orbit coupling, which these values lack, raises the small cell's by 17%."]}}, {"defect": "W on the Al site", "the added resistivity in the dilute limit, in µΩ·cm per at.%, as a mean over directions": {"r²SCAN": 64.2, "PBEsol": 54.8, "RPBE": 55.3, "LAK": 82.2}, "the methods' range, as % of their mean": 43, "that resistivity from the small cell, in r²SCAN": {"relaxed": 77.4, "with the host's atoms left on their sites": 80.9, "relaxed, with spin–orbit coupling": 94.4}, "the relaxed defect, in r²SCAN": {"nearest atoms' distances from it, Å (and those of their sites in the perfect crystal)": ["8 Ir at 2.61 (2.59)", "6 Al at 3.03 (2.99)"], "largest move of a host atom, Å": 0.03, "swelling of the crystal at a fixed number of sites, Å³, from the stress": 7.8, "Bader charge, e": 1.23, "host atoms' median Bader charges, e": {"Ir": -2.33, "Al": 2.33}}, "search": {"starts": 1}, "doubts": ["Some of these results are doubtful; see the notes after them."], "notes_on_the_results": {"doubts": ["The small cell's value is 21% higher, so the large one's may not have converged.", "Spin–orbit coupling, which these values lack, raises the small cell's by 22%."]}}], "where it sits": {"about": "Each place's energy over the lowest one's, in eV, with any host atom that it replaces returned to the crystal. Vibrations are left out, and this doesn't say how much dissolves. The energies depend on the host's chemical potentials, and are given at the two outer bounds, where one of its own point defects costs nothing. A compound that forms a second phase first can stop an eV or more short of either. A functional is left out if those defects lack it, or if in it they would form by themselves. A place that is lowest at both bounds is lowest at any composition, and otherwise these don't settle it.", "at the bound that is rich in Ir": {"on the Ir site": {"PBEsol": 0.0}, "on the Al site": {"PBEsol": 1.02}}, "at the bound that is rich in Al": {"on the Ir site": {"PBEsol": 0.0}, "on the Al site": {"PBEsol": 1.35}}, "halfway between those": {"on the Ir site": {"PBEsol": 0.0}, "on the Al site": {"PBEsol": 1.19}}}, "series": ["The resistivity of W in place of an atom in conductors for wiring", "The resistivity of foreign atoms on the Ir site of IrAl", "The resistivity of foreign atoms on the Al site of IrAl"], "structures, in r²SCAN": {"crystal": {"primitive vectors, Å": [[2.9939, 0.0, 0.0], [0.0, 2.9939, 0.0], [0.0, 0.0, 2.9939]], "atoms, Å": ["Ir 0 0 0", "Al 1.497 1.497 1.497"], "supercell, in primitive vectors": [[3, 3, 3], [-3, 3, -3], [-3, -3, 3]]}, "W on the Ir site": {"place in the crystal, Å": [0.0, 0.0, 0.0], "nearest atoms, from there": ["W 0 0 0", "Al 1.483 -1.483 -1.483", "Al -1.483 1.483 1.483", "Al 1.483 1.483 1.483", "Al 1.483 1.483 -1.483", "Al 1.483 -1.483 1.483", "Al -1.483 -1.483 -1.483", "Al -1.483 -1.483 1.483", "Al -1.483 1.483 -1.483", "Ir 3.054 0 0", "Ir -3.054 0 0", "Ir 0 0 3.054", "Ir 0 0 -3.054", "Ir 0 3.054 0", "Ir 0 -3.054 0", "Ir 0 3.007 -3.007", "Ir 0 -3.007 3.007", "Ir 0 -3.007 -3.007", "Ir 3.007 3.007 0", "Ir 3.007 -3.007 0", "Ir 3.007 0 3.007", "Ir 3.007 0 -3.007", "Ir -3.007 0 3.007", "Ir -3.007 3.007 0", "Ir 0 3.007 3.007", "Ir -3.007 -3.007 0", "Ir -3.007 0 -3.007"]}, "W on the Al site": {"place in the crystal, Å": [1.497, 1.497, 1.497], "nearest atoms, from there": ["W 0 0 0", "Ir 1.508 -1.508 -1.508", "Ir 1.508 1.508 -1.508", "Ir 1.508 -1.508 1.508", "Ir -1.508 -1.508 -1.508", "Ir -1.508 -1.508 1.508", "Ir -1.508 1.508 -1.508", "Ir -1.508 1.508 1.508", "Ir 1.508 1.508 1.508", "Al 3.028 0 0", "Al -3.028 0 0", "Al 0 0 3.028", "Al 0 0 -3.028", "Al 0 3.028 0", "Al 0 -3.028 0", "Al 0 3.007 -3.007", "Al 0 -3.007 3.007", "Al 0 -3.007 -3.007", "Al 3.007 3.007 0", "Al 3.007 -3.007 0", "Al 3.007 0 3.007", "Al 3.007 0 -3.007", "Al -3.007 0 3.007", "Al -3.007 3.007 0", "Al 0 3.007 3.007", "Al -3.007 -3.007 0", "Al -3.007 0 -3.007"]}}, "run_times": ["r²SCAN relaxation of the perfect crystal in our DFT code (2 atoms): 7 s on 8 vCPUs (AMD EPYC).", "r²SCAN relaxations from several starts, without symmetry, in our DFT code, 2 runs (64 atoms): 675 to 869 s each on 16 vCPUs (Intel Xeon, Intel Xeon 6975P-C).", "r²SCAN search for lower electronic states in our DFT code, 2 runs (64 atoms): 666 to 1,533 s each on 16 vCPUs (Intel Xeon, Intel Xeon Platinum 8259CL).", "PBEsol stresses of the perfect crystal, for its volume, in our DFT code (2 atoms): 11 s on 8 vCPUs (AMD EPYC).", "PBEsol search for lower electronic states in our DFT code, 2 runs (64 atoms): 93 to 257 s each on 16 vCPUs (AMD EPYC, Intel Xeon).", "RPBE stresses of the perfect crystal, for its volume, in our DFT code (2 atoms): 11 s on 8 vCPUs (AMD EPYC).", "RPBE search for lower electronic states in our DFT code, 2 runs (64 atoms): 88 to 169 s each on 16 vCPUs (AMD EPYC, Intel Xeon 6975P-C).", "r²SCAN relaxation in our DFT code, 2 runs (216 atoms): 176 to 211 s each on 16 vCPUs (AMD EPYC 9755, Intel Xeon Platinum 8488C).", "r²SCAN residual resistivity in our DFT code, 6 runs (64 to 216 atoms): 33 to 575 s each on 16 vCPUs (AMD EPYC, Intel Xeon, Intel Xeon Platinum 8488C).", "PBEsol residual resistivity in our DFT code, 2 runs (216 atoms): 208 to 427 s each on 16 vCPUs (AMD EPYC, AMD EPYC 9755).", "RPBE residual resistivity in our DFT code, 2 runs (216 atoms): 365 to 392 s each on 16 vCPUs (Intel Xeon, Intel Xeon 6975P-C).", "LAK stresses of the perfect crystal, for its volume, in our DFT code (2 atoms): 12 s on 8 vCPUs (AMD EPYC).", "LAK residual resistivity in our DFT code, 2 runs (216 atoms): 330 to 550 s each on 16 vCPUs (AMD EPYC, Intel Xeon).", "r²SCAN+SOC residual resistivity in our DFT code, 2 runs (64 atoms): 219 to 323 s each on 16 vCPUs (AMD EPYC, Intel Xeon 6975P-C).", "r²SCAN single point on the perfect supercell in our DFT code, 2 runs (64 to 216 atoms): 9 to 33 s each on 16 vCPUs (AMD EPYC).", "PBEsol single point on the perfect supercell in our DFT code (216 atoms): 27 s on 16 vCPUs (AMD EPYC).", "RPBE single point on the perfect supercell in our DFT code (216 atoms): 29 s on 16 vCPUs (AMD EPYC).", "r²SCAN stresses of the perfect crystal, for its volume, in our DFT code (2 atoms): 9 s on 8 vCPUs (AMD EPYC)."]}